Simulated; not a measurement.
{"formula": "Ti4GaSiC2", "space_group": "P-6m2", "property": "plasma frequency and Fermi velocity", "method": {"name": "r²SCAN", "program": "The DFT code and BoltzTraP2 26.3.1", "known_error": "In our tests on 28 metals, its plasma frequencies missed the measured ones by 13% in the median and were mostly too high, most of all in the magnets Fe and FeSn, at 1.7 and 2.6 times the measured."}, "notes": ["BoltzTraP2 interpolated the bands from 364 irreducible k-points. The sums over the Fermi surface are at 300 K, without spin–orbit coupling. The plasma frequency is Drude's, unscreened. All electrons are taken to have one mean free path λ, which isn't calculated. Correlations that make electrons heavier are left out."], "structure": {"cell": {"a": 3.06, "c": 13.047}, "sites": [["Ti", "2g", 0, 0, 0.3449], ["Ti", "2h", "1/3", "2/3", 0.1675], ["Ga", "1a", 0, 0, 0], ["Si", "1d", "1/3", "2/3", 0.5], ["C", "2i", "2/3", "1/3", 0.2544]], "relaxed_in": "r²SCAN", "starting_structure": "a calculated one from the Open Quantum Materials Database"}, "values": {"plasma_frequency_eV": 3.63, "rms_fermi_velocity_1e5_m_per_s": 4.51, "resistivity_times_mean_free_path_1e-16_ohm_m2": 17.1, "lowest_plasma_frequency_eV": 2.99, "highest_plasma_frequency_eV": 3.92, "resistivity_times_mean_free_path_along_best_axis_1e-16_ohm_m2": 14.7, "resistivity_times_mean_free_path_along_worst_axis_1e-16_ohm_m2": 25.7}, "ground_state": {"method": "r²SCAN", "program": "dft", "energy_above_hull_meV_per_atom": 35, "magnetic_order": "none"}, "notes_on_the_results": {"notes": ["The plasma frequency is 3.92 eV in the ab plane and 2.99 along c, with a root mean square of 3.63. On their own k-mesh, these sums have 0.33 states per eV and atom at the Fermi level.", "The resistivity times λ is 14.7 × 10⁻¹⁶ Ω m² in the ab plane and 25.7 along c, with a harmonic mean of 17.1."]}, "run_times": {"this_property": ["r²SCAN single point with band energies, 2 runs (8 atoms, 507 k-points): 12 s (bands at 81 k-points) and 15 s (bands at 144 k-points) on 4 vCPUs (AMD EPYC).", "r²SCAN single point with band energies, 3 runs (8 atoms, 507 k-points): from 10 s (bands at 364 k-points) to 12 s (bands at 320 k-points) on 16 vCPUs (AMD EPYC), summing to 34 s.", "BoltzTraP2, band interpolation and Boltzmann transport, 3 runs (8 atoms, 6 bands): from 6 s (81 irreducible k-points) to 6 s (364 irreducible k-points) on 4 vCPUs (AMD EPYC), summing to 18 s.", "Together these used 12 vCPU-minutes."]}}